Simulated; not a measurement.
{"formula": "KBiGa2I6", "space_group": "R3", "property": "orbital make-up of the electronic states", "method": {"name": "r²SCAN+rVV10, with Löwdin's projections of the states", "program": "our DFT code", "known_error": "In our tests on 61 crystals, our DFT code and VASP agreed within 0.05 eV on a centre and 1 point on a share nine times in ten, but another choice of orbitals often changes a share by 10 to 60% of itself, and typically moves a centre by 0.1 eV, or by 0.3 for an early metal's d and 0.7 for a metal's p."}, "notes": ["Our DFT code projects the states on free atoms' orbitals, made orthogonal by Löwdin's method, and our own script averages over energy, so counts and shares are approximate.", "A shell's centre is the mean energy of the middle 80% of its filled states, over all its element's atoms, and its marks are the means around their 10% and 90% points. Its count includes its share of the bonds, so a formally empty shell has one too.", "Energies are from the valence-band top, and states are counted down to −17 eV. A shell may have gaps between its marks, so its centre is a mean and needn't be a level. Weight in a distant band can pull a mark far out, and the centre too.", "The shares of the highest filled and the lowest empty state are means over any states that are degenerate with them. Those within 0.3 eV can differ, since a flatter band nearby can outweigh that state.", "The rest of the states lies in shells that aren't named, such as most elements' outer s, or in no orbital, as between the atoms. Most metals' empty p shells aren't projected on, so their neighbours' counts and shares take in part of that weight.", "These states are calculated without spin–orbit coupling, which would split Bi 6p and I 5p, and could mix or swap the make-up of the band edges.", "The remaining notes are on the crystal's structure and ground state.", "Without spin–orbit coupling, the gap in r²SCAN+rVV10 of a compound of Pb, Bi or Po can be far wider than the real one, as it is in PbTe and Bi₂Te₃.", "With spin–orbit coupling a gap in r²SCAN+rVV10 is usually too narrow, so it needn't be nearer the real one than the gap without."], "values": {"filled_shells": {"K 3p": {"electrons_per_atom": 6.0, "centre_eV": -14.29, "lower_mark_eV": -14.3, "upper_mark_eV": -14.2}, "Bi 6s": {"electrons_per_atom": 2.0, "centre_eV": -11.42, "lower_mark_eV": -13.8, "upper_mark_eV": -5.7}, "Bi 6p": {"electrons_per_atom": 2.3, "centre_eV": null, "lower_mark_eV": null, "upper_mark_eV": -3.3}, "Ga 4s": {"electrons_per_atom": 1.9, "centre_eV": -4.01, "lower_mark_eV": -6.0, "upper_mark_eV": -0.7}, "Ga 4p": {"electrons_per_atom": 1.2, "centre_eV": null, "lower_mark_eV": null, "upper_mark_eV": -2.0}, "I 5p": {"electrons_per_atom": 5.3, "centre_eV": -2.6, "lower_mark_eV": -4.5, "upper_mark_eV": -1.5}}, "shares_within_0.3_eV_of_the_valence_band_top_percent": {"I 5p": 55, "Ga 4s": 38, "Bi 6p": 2, "Ga 4p": 2, "the rest": 2}, "shares_within_0.3_eV_of_the_conduction_band_bottom_percent": {"Bi 6p": 50, "I 5p": 25, "Ga 4p": 14, "the rest": 11}, "shares_of_the_highest_filled_state_percent": {"I 5p": 55, "Ga 4s": 39, "Bi 6p": 3, "the rest": 2}, "shares_of_the_lowest_empty_state_percent": {"Bi 6p": 48, "I 5p": 22, "Ga 4p": 17, "the rest": 13}}, "structure": {"cell": {"a": 7.987, "c": 22.558}, "sites": [["K", "3a", 0, 0, 0], ["Bi", "3a", 0, 0, 0.4944], ["Ga", "3a", 0, 0, 0.3145], ["Ga", "3a", 0, 0, 0.8239], ["I", "9b", -0.0157, 0.3108, 0.5705], ["I", "9b", 0.0073, 0.6278, 0.0761]], "relaxed_in": "r²SCAN+rVV10", "starting_structure": "a calculated one from the Alexandria database"}, "ground_state": {"method": "r²SCAN+rVV10", "program": "our DFT code", "energy_above_hull_meV_per_atom": 119, "magnetic_order": "none"}, "notes_on_the_results": {"notes": ["Part of Bi 6p lies far down, among the s bands, which pull its lower mark down to −10.9 eV, and can pull its centre too, which comes out at −4.68 eV, so neither is given as a value.", "Part of Ga 4p lies far down, among the s bands, which pull its lower mark down to −13.0 eV, and can pull its centre too, which comes out at −4.52 eV, so neither is given as a value.", "The highest energy at which K 3p holds most of the states is −14.27 eV, and the next band begins 0.35 eV above that."]}, "run_times": {"this_property": ["Our DFT code, r²SCAN+rVV10 single point with density of states (10 atoms, 4×4×4 k-mesh, 9×9×9 k-mesh for the density of states): 2.4 min on 16 vCPUs (Intel Xeon)."]}}